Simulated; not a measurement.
{"formula": "MgRh3C", "space_group": "Pm-3m", "property": "plasma frequency and Fermi velocity", "method": {"name": "r²SCAN", "program": "The DFT code and BoltzTraP2 26.3.1", "known_error": "In our tests on 28 metals, its plasma frequencies missed the measured ones by 13% in the median and were mostly too high, most of all in the magnets Fe and FeSn, at 1.7 and 2.6 times the measured."}, "notes": ["BoltzTraP2 interpolated the bands from 140 irreducible k-points. The sums over the Fermi surface are at 300 K, without spin–orbit coupling. The plasma frequency is Drude's, unscreened. All electrons are taken to have one mean free path λ, which isn't calculated. Correlations that make electrons heavier are left out."], "structure": {"cell": {"a": 4.035}, "sites": [["Mg", "1a", 0, 0, 0], ["Rh", "3c", 0, 0.5, 0.5], ["C", "1b", 0.5, 0.5, 0.5]], "relaxed_in": "r²SCAN", "starting_structure": "a calculated one, made by putting other elements into a structure from the Materials Project or the Crystallography Open Database and relaxing it with the learned potential PET-OMat"}, "values": {"plasma_frequency_eV": 4.19, "rms_fermi_velocity_1e5_m_per_s": 3.57, "resistivity_times_mean_free_path_1e-16_ohm_m2": 10.7}, "ground_state": {"method": "r²SCAN", "program": "dft", "energy_above_hull_meV_per_atom": 0, "magnetic_order": "none"}, "notes_on_the_results": {"notes": ["On their own k-mesh, these sums have 0.69 states per eV and atom at the Fermi level."]}, "run_times": {"this_property": ["r²SCAN single point with band energies, 3 runs (5 atoms, 686 k-points): from 6 s (bands at 55 k-points) to 12 s (bands at 320 k-points) on 4 vCPUs (AMD EPYC), summing to 28 s.", "BoltzTraP2, band interpolation and Boltzmann transport, 2 runs (5 atoms, 6 bands): 4 s (140 irreducible k-points) and 5 s (55 irreducible k-points) on 4 vCPUs (Intel Xeon).", "Together these used 2.5 vCPU-minutes."]}}